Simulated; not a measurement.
{"formula": "CuAuF6", "space_group": "R-3", "property": "band gap and magnetic moments under pressure", "method": {"name": "r²SCAN, from cells of slightly less and more volume with the shape and atoms relaxed, at 0 K", "program": "dft", "known_error": "In our tests of r²SCAN on nine mostly stiff crystals without moments, the gap's dE/d ln V was on average 1.0 eV from the measured one and its dE/dP 7 meV per GPa, though a soft crystal's error per GPa can be many times that, and those tests say nothing of a magnet's slopes."}, "notes": ["The slopes leave out spin–orbit coupling, which can change them.", "The remaining notes are on the crystal's structure and ground state.", "r²SCAN can choose the wrong magnetic order, or give one to a crystal that really has none."], "caution": "Some of these results are doubtful; see the notes after them.", "structure": {"cell": {"a": 5.113, "c": 13.816}, "sites": [["Cu", "3a", 0, 0, 0], ["Au", "3b", 0, 0, 0.5], ["F", "18f", 0.0136, 0.3806, 0.7467]], "relaxed_in": "r²SCAN", "starting_structure": "a calculated one from the Open Quantum Materials Database"}, "values": {"gap_slope_with_pressure_meV_per_GPa": 64.9, "gap_slope_with_log_volume_eV": -1.31, "least_direct_gap_slope_with_log_volume_eV": -0.37, "log_moment_slope_with_log_volume": -0.95, "hydrostatic_bulk_modulus_GPa": 20.3}, "ground_state": {"method": "r²SCAN", "program": "dft", "energy_above_hull_meV_per_atom": 41, "band_gap_eV": 0.3, "band_gap_with_spin_orbit_eV": 0.24, "magnetic_order": "ferrimagnetic"}, "notes_on_the_results": {"notes": ["With 1% less and more volume (steps of 0.01 in ln V), and the shape and atoms relaxed, in the same magnetic order, the pressure changes by +0.22 and −0.19 GPa, which is a bulk modulus of 20.3 GPa. Each 1% of volume changes a by 0.57% and c by −0.13%.", "The r²SCAN gap changes by +14 meV when squeezed and by −12 meV when stretched, so dE/d ln V is −1.31 eV and dE/dP is 64.9 meV per GPa.", "The least direct gap changes by +5 meV when squeezed and by −2 meV when stretched, so its dE/d ln V is −0.37 eV and its dE/dP is 18.3 meV per GPa. The two sides differ, so that slope is rough.", "The integral of the spin density's size, which is 0.31 μB per atom, changes by +0.97% when squeezed and by −0.94% when stretched, so d ln m/d ln V is −0.95.", "A slope of under 1 eV in the volume is within the method's error, so even its sign is unsure.", "The remaining notes are on the crystal's structure and ground state.", "Without a U, the gap in r²SCAN of a compound with moments on an open d shell can be several times too narrow."]}, "run_times": {"this_property": ["r²SCAN relaxation in a fixed cell, 5 runs (8 atoms, 432 k-points, spin-polarised): from 9 s (1 step) to 21 s (4 steps) on 16 vCPUs (AMD EPYC), summing to 67 s.", "r²SCAN single point with band energies, 3 runs (8 atoms, 432 k-points, bands at 249 k-points, spin-polarised): 11 to 15 s each on 16 vCPUs (AMD EPYC), summing to 38 s.", "Together these used 28 vCPU-minutes."]}}